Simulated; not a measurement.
{"formula": "NaSeO2Br", "space_group": "P2_1/m", "property": "effective masses", "method": {"name": "r²SCAN without spin–orbit coupling or phonons, as the bare bands' conductivity masses, averaged over each edge's carriers at 300 K", "program": "The DFT code and BoltzTraP2 26.3.1", "known_error": "In our tests against HSE06 with spin–orbit coupling, r²SCAN's mean masses were 8% off for the electrons of 12 semiconductors and 13% off for the holes of nine, which were mostly too light."}, "notes": ["A carrier's mass is the harmonic mean over directions.", "The distance to the next band is the least at one k-point, among the states within 0.1 eV of the edge.", "Values are capped at 50 mₑ. A heavier mass is only rough, and the interpolation's noise can make it far too light.", "Coordinates of k are in the reciprocal axes of the conventional cell.", "The remaining notes are on the crystal's structure and ground state.", "The gap in r²SCAN is typically 20 to 30% too narrow, by our tests."], "values": {"electron_mass_mₑ": 0.55, "electron_masses_by_direction_mₑ": {"along b": 0.21, "at 13° from c": 1.7, "at 13° from the normal to the bc plane": 20}, "electron_density_of_states_mass_mₑ": 2.6, "effective_density_of_conduction_states_at_300_K_per_cm3": 1.1e+20, "conduction_bottom_at": "near k = (0.5, 0.36, −0.5)", "distance_to_the_next_conduction_band_eV": 1.53, "hole_mass_mₑ": 1.8, "hole_masses_by_direction_mₑ": {"along b": 0.7, "at 4° from c": 4.6, "at 4° from the normal to the bc plane": "over 50"}, "hole_density_of_states_mass_mₑ": 3.7, "effective_density_of_valence_states_at_300_K_per_cm3": 1.8e+20, "valence_top_at": "Γ", "distance_to_the_next_valence_band_eV": 0.09}, "structure": {"cell": {"a": 6.345, "b": 4.009, "c": 7.371, "beta": 103.49}, "sites": [["Na", "2e", 0.2154, 0.25, 0.457], ["Se", "2e", 0.1266, 0.25, 0.8972], ["Br", "2e", 0.5621, 0.25, 0.2683], ["O", "2e", 0.9317, 0.25, 0.0471], ["O", "2e", 0.9717, 0.25, 0.6863]], "relaxed_in": "r²SCAN", "starting_structure": "a calculated one from the Alexandria database"}, "ground_state": {"method": "r²SCAN", "program": "dft", "energy_above_hull_meV_per_atom": 53, "magnetic_order": "none"}, "notes_on_the_results": {"notes": ["Holes, whose edge lies at Γ: 0.70 mₑ along b, 4.59 at 4° from c and 67 at 4° from the normal to the bc plane, with a harmonic mean of 1.80. Their density-of-states mass, with all bands and valleys, is 3.74 mₑ. At the edge's own wavevector, the next band lies 0.28 eV lower. Among the states within 0.1 eV of the edge, that vertical distance falls to about 0.09 eV."]}, "run_times": {"this_property": ["r²SCAN single point with band energies, 2 runs (10 atoms, 48 k-points): 9 s (bands at 1 k-point) and 15 s (bands at 84 k-points) on 4 vCPUs (Intel Xeon).", "r²SCAN single point with band energies, 4 runs (10 atoms, 48 k-points): from 4 s (bands at 290 k-points) to 13 s (bands at 266 k-points) on 16 vCPUs, summing to 30 s.", "BoltzTraP2, band interpolation and Boltzmann transport (10 atoms, 4 bands, 600 irreducible k-points): 7 s on 4 vCPUs (AMD EPYC).", "Together these used 10 vCPU-minutes."]}}